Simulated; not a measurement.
{"formula": "La2Mg3Ag2", "space_group": "C2/m", "property": "orbital make-up of the electronic states", "method": {"name": "r²SCAN, with Löwdin's projections of the states", "program": "our DFT code", "known_error": "In our tests on 61 crystals, our DFT code and VASP agreed within 0.05 eV on a centre and 1 point on a share nine times in ten, but another choice of orbitals often changes a share by 10 to 60% of itself, and typically moves a centre by 0.1 eV, or by 0.3 for an early metal's d and 0.7 for a metal's p."}, "notes": ["Our DFT code projects the states on free atoms' orbitals, made orthogonal by Löwdin's method, and our own script averages over energy, so counts and shares are approximate.", "A shell's centre is the mean energy of the middle 80% of its filled states, over all its element's atoms, and its marks are the means around their 10% and 90% points. Its count includes its share of the bonds, so a formally empty shell has one too.", "Energies are from the Fermi level, and states are counted down to −12 eV, or −17 for La 5d. A shell may have gaps between its marks, so its centre is a mean and needn't be a level. Weight in a distant band can pull a mark far out, and the centre too.", "Densities of states are of both spins, and are converged to about 5%, except beside narrow peaks and in dips. Those at the Fermi level are averaged over about 0.1 eV, so beside a steep edge they take in its tail.", "The rest of the states lies in shells that aren't named, such as most elements' outer s, or in no orbital, as between the atoms. Most metals' empty p shells aren't projected on, so their neighbours' counts and shares take in part of that weight.", "The d shell of La is wide enough to take in part of the neighbours' states, so its weight in the filled states and at the Fermi level can be too high.", "The f shell of La is empty in the free atom, so its count is mixed in from other states, and its weight in the filled states and at the Fermi level depends much on the projection."], "caution": "The crystal's structure or ground state is in some doubt; see the notes after the results.", "structure": {"cell": {"a": 10.635, "b": 4.729, "c": 7.81, "beta": 113.49}, "sites": [["La", "4i", 0.3617, 0, 0.2199], ["Mg", "2a", 0, 0, 0], ["Mg", "4i", 0.1307, 0, 0.4358], ["Ag", "4i", 0.3509, 0, 0.7887]], "relaxed_in": "r²SCAN", "starting_structure": "a calculated one from the Alexandria database"}, "values": {"filled_shells": {"La 5d": {"electrons_per_atom": 2.7, "centre_eV": -1.47, "lower_mark_eV": -4.5, "upper_mark_eV": -0.2}, "La 4f": {"electrons_per_atom": 0.1, "centre_eV": -1.27, "lower_mark_eV": -5.0, "upper_mark_eV": -0.1}, "Ag 4d": {"electrons_per_atom": 9.8, "centre_eV": -5.31, "lower_mark_eV": -5.6, "upper_mark_eV": -5.0}}, "states_at_the_fermi_level_per_eV_per_atom": 0.64, "mean_states_per_eV_per_atom_in_ranges_from_the_fermi_level": {"−1.5 to 0 eV": 0.57, "−0.3 to 0 eV": 0.61, "0 to 0.3 eV": 0.77, "0 to 1.5 eV": 0.85}, "shares_at_the_fermi_level_percent": {"La 5d": 59, "La 4f": 5, "Ag 4d": 2, "the rest": 34}, "states_at_the_fermi_level_per_eV_per_atom_of_its_element": {"La 5d": 1.33, "La 4f": 0.12, "Ag 4d": 0.038}}, "ground_state": {"method": "r²SCAN", "program": "our DFT code", "energy_above_hull_meV_per_atom": 10, "magnetic_order": "ferromagnetic", "kind_of_order_is_decided_in_this_method": false}, "notes_on_the_results": {"notes": ["Within 1.5 eV of the Fermi level the density of states, per eV and atom and averaged over about 0.1 eV, is highest (1.38) at the upper end of that range. Within 1.5 eV of the Fermi level it is lowest (0.44) at the lower end of that range.", "The remaining notes are on the crystal's structure and ground state.", "The magnetic order is undecided, since a rougher run with opposed spins, which are slight within the atomic spheres, ended near or below parallel spins and wasn't followed up. DFT often gives a metal weak moments that the real one lacks, so this one's may not be real."]}, "run_times": {"this_property": ["Our DFT code, r²SCAN single point with density of states (7 atoms, 320 k-points, 2,304-point k-mesh for the density of states, spin-polarised): 82 s on 16 vCPUs (AMD EPYC)."]}}